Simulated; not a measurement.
{"formula": "HfTi3In4", "space_group": "Pmma", "property": "electric field gradients and quadrupole couplings", "method": {"name": "r²SCAN", "program": "dft", "known_error": "In our tests on 74 crystals, none a known magnet or with a U, 83 quadrupole couplings lay typically 10% from the measured ones, but small ones can be far off, and in four salts with nearly degenerate d orbitals Fe's Mössbauer splittings were mostly 1.6 to 3 times too large."}, "notes": ["The gradients are for atoms at rest. Vzz is the tensor's principal value of largest size. A coupling is the size of eQVzz/h, for the isotope's tabulated quadrupole moment Q (Stone, IAEA, INDC(NDS)-0833, 2021). A site's number counts its element's sites in the structure's order.", "Spin–orbit coupling is left out, which can move the gradients at and beside Hf and In. In our tests it moved some heavy elements' by next to nothing, and Bi's in Bi₂Se₃ by over half.", "The remaining notes are on the crystal's structure and ground state.", "r²SCAN can give a metal moments that are too large, or that the real one lacks, and can choose the wrong order."], "caution": "Some of these results are doubtful; see the notes after them.", "structure": {"cell": {"a": 9.869, "b": 6.087, "c": 5.294}, "sites": [["Hf", "2a", 0, 0, 0], ["Ti", "2b", 0, 0.5, 0], ["Ti", "2e", 0.25, 0, 0.3182], ["Ti", "2f", 0.25, 0.5, 0.3063], ["In", "4h", 0, 0.2546, 0.5], ["In", "4k", 0.25, 0.2536, 0.8294]], "relaxed_in": "r²SCAN", "starting_structure": "a calculated one from the Alexandria database"}, "values": {"sites": {"Hf": {"Vzz_1e21_V_per_m2": 11.4, "asymmetry": 0.27, "isotope": "177Hf", "quadrupole_coupling_size_MHz": 933, "highest_NQR_line_MHz": 198}, "Ti1": {"Vzz_1e21_V_per_m2": 2.1, "asymmetry": 0.88, "isotope": "49Ti", "quadrupole_coupling_size_MHz": 12.6, "highest_NQR_line_MHz": 2.47}, "Ti2": {"Vzz_1e21_V_per_m2": 1.28, "asymmetry": 0.77, "isotope": "49Ti", "quadrupole_coupling_size_MHz": 7.64, "highest_NQR_line_MHz": 1.53}, "Ti3": {"Vzz_1e21_V_per_m2": -1.17, "asymmetry": 0.72, "isotope": "49Ti", "quadrupole_coupling_size_MHz": 7.0, "highest_NQR_line_MHz": 1.42}, "In1": {"Vzz_1e21_V_per_m2": -14.5, "asymmetry": 0.29, "Vzz_axis": "at 89° to its shortest bond (to In)", "isotope": "115In", "quadrupole_coupling_size_MHz": 271, "highest_NQR_line_MHz": 44.9}, "In2": {"Vzz_1e21_V_per_m2": 6.81, "asymmetry": 0.24, "Vzz_axis": "towards a neighbouring In", "isotope": "115In", "quadrupole_coupling_size_MHz": 127, "highest_NQR_line_MHz": 21.1}}}, "ground_state": {"method": "r²SCAN", "program": "dft", "energy_above_hull_meV_per_atom": 22, "magnetic_order": "antiferromagnetic"}, "notes_on_the_results": {"notes": ["By Löwdin's projections, In1's p orbital along the axis of Vzz holds 1.01 electrons, and the two across it 0.73 each on average; In2's p orbital along the axis of Vzz holds 0.75 electrons, and the two across it 0.88 each on average. These counts move charge from anions to cations, so they compare only between sites with like neighbours, and to about 0.03 electron. In our tests such counts followed large changes of a gradient, but not always those of about 10%.", "At Hf, Ti1, Ti2 and Ti3, a coarser mesh of k-points may change the gradient by up to a quarter, or by 0.04 × 10²¹ V/m² where it is small.", "The gradients are those of the magnetic state, whose order, uneven filling of the orbitals or slight distortion can give a site a gradient or an asymmetry that the structure's symmetry forbids. Where it makes a site's atoms differ, the largest is given. Vzz runs from +6.27 to +6.81 at In2. An NQR line leaves out the hyperfine field of that order, which would split it.", "Where the asymmetry is near 1, Vzz's sign and axis say little.", "The remaining notes are on the crystal's structure and ground state.", "In its magnetic order, a distortion shifts atoms by up to 0.02 Å, which is averaged out in the structure that is given."]}, "run_times": {"this_property": ["r²SCAN single point with electric field gradients, 2 runs (32 atoms, spin-polarised): 2.6 min (90 k-points) and 2.7 min (150 k-points) on 16 vCPUs (AMD EPYC).", "r²SCAN single point (32 atoms, 144 k-points, spin-polarised): 4.2 min on 16 vCPUs (AMD EPYC).", "Together these used 2.5 vCPU-hours."]}}